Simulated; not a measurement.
{"formula": "Ag7ZnGa2Sn2", "space_group": "Cmmm", "property": "plasma frequency and Fermi velocity", "method": {"name": "r²SCAN", "program": "The DFT code and BoltzTraP2 26.3.1", "known_error": "In our tests on 28 metals, its plasma frequencies missed the measured ones by 13% in the median and were mostly too high, most of all in the magnets Fe and FeSn, at 1.7 and 2.6 times the measured."}, "notes": ["BoltzTraP2 interpolated the bands from 4974 irreducible k-points. The sums over the Fermi surface are at 300 K, without spin–orbit coupling. The plasma frequency is Drude's, unscreened. All electrons are taken to have one mean free path λ, which isn't calculated. Correlations that make electrons heavier are left out.", "The remaining notes are on the crystal's structure and ground state.", "r²SCAN puts grey tin, the reference for Sn, about 0.1 eV per atom too far below white tin, the metal (against the real difference in Mehl et al., arXiv:2010.07168). So a metal's formation energy can be about 0.1 eV too high for each Sn atom, as our fit to measured intermetallics also finds, with a wide scatter. That changes its energy above the hull only where elemental Sn is a competing phase."], "structure": {"cell": {"a": 5.846, "b": 5.872, "c": 13.072}, "sites": [["Ag", "2a", 0, 0, 0], ["Ag", "4h", 0.2396, 0, 0.5], ["Ag", "8m", 0.25, 0.25, 0.1504], ["Zn", "2b", 0.5, 0, 0], ["Ga", "4k", 0, 0, 0.3147], ["Sn", "4l", 0, 0.5, 0.3161]], "relaxed_in": "r²SCAN", "starting_structure": "a calculated one from the Alexandria database"}, "values": {"plasma_frequency_eV": 7.22, "rms_fermi_velocity_1e5_m_per_s": 11.1, "resistivity_times_mean_free_path_1e-16_ohm_m2": 10.8, "lowest_plasma_frequency_eV": 6.67, "highest_plasma_frequency_eV": 8.04, "resistivity_times_mean_free_path_along_best_axis_1e-16_ohm_m2": 9.0, "resistivity_times_mean_free_path_along_worst_axis_1e-16_ohm_m2": 12.5}, "ground_state": {"method": "r²SCAN", "program": "dft", "energy_above_hull_meV_per_atom": 101, "magnetic_order": "none"}, "notes_on_the_results": {"notes": ["The plasma frequency is 8.04 eV along a, 6.88 along b and 6.67 along c, with a root mean square of 7.22. On their own k-mesh, these sums have 0.30 states per eV and atom at the Fermi level.", "The resistivity times λ is 9.00 × 10⁻¹⁶ Ω m² along a, 11.7 along b and 12.5 along c, with a harmonic mean of 10.8.", "The remaining notes are on the crystal's structure and ground state.", "The crystal's relaxation began in space group C2/m with 12 atoms in the primitive cell, and ended within 0.03 Å of the higher symmetry of space group Cmmm."]}, "run_times": {"this_property": ["r²SCAN single point with band energies, 15 runs (12 atoms, 196 k-points): from 15 s (bands at 320 k-points) to 64 s (bands at 829 k-points) on 16 vCPUs, summing to 8.7 min.", "BoltzTraP2, band interpolation and Boltzmann transport, 4 runs (12 atoms, 7 bands): from 11 s (95 irreducible k-points) to 20 s (1,783 irreducible k-points) on 4 vCPUs (AMD EPYC), summing to 61 s.", "BoltzTraP2, band interpolation and Boltzmann transport (12 atoms, 7 bands, 4,974 irreducible k-points): 66 s on 32 vCPUs (AMD EPYC).", "Together these used 3.0 vCPU-hours."]}}